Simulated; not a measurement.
{"formula": "Sc2Pt2GaGe3", "space_group": "Cm", "property": "relaxed structure and formation energy", "method": {"name": "r²SCAN", "program": "our DFT code", "known_error": "On alloys and other crystals with few anions or none in our tests, it missed measured formation enthalpies by 0.05 eV per atom and volumes by 1.5% on average. Its competing phases and elements may have used any of our builds. Put on one zero, their energies agreed within 0.13 meV per atom in nine of ten, but about one magnetic run in fifty ended in another state."}, "notes": ["The values with spin–orbit coupling rest on a further run, with no atom moved. All the others leave it out. In our tests on six compounds, our DFT code and VASP differed by 0.01 eV per atom on average in the coupling's effect on the formation energy.", "The hull is built from a list of measured and predicted phases of these elements, in the same method. Most of those were relaxed by a learned potential and then loosely by DFT, which in a few left the potential's cell as it was.", "In our tests the cohesive energies of 22 transition metals missed by 0.4 eV per atom on average, and a compound carries its elements' errors in proportion.", "The states at the Fermi level are averaged over about 0.1 eV.", "A label such as Sc1 counts that element's sites, in the structure's order.", "The formation energy is relative to hcp Sc (ferromagnetic in r²SCAN, unlike the real metal; the moments lower that metal by about 40 meV per Sc atom), fcc Pt, α-Ga and diamond Ge.", "Our list of phases has no other structure of this formula, so none was compared."], "caution": "Some of these results are doubtful; see the notes after them.", "structure": {"cell": {"a": 10.478, "b": 4.094, "c": 6.533, "beta": 96.5}, "sites": [["Sc", "2a", 0, 0, 0], ["Sc", "2a", 0.1864, 0, 0.5101], ["Pt", "2a", 0.2638, 0, 0.0223], ["Pt", "2a", 0.9099, 0, 0.5187], ["Ga", "2a", 0.4665, 0, 0.3012], ["Ge", "2a", 0.5091, 0, 0.7091], ["Ge", "2a", 0.7194, 0, 0.2283], ["Ge", "2a", 0.7516, 0, 0.7939]], "relaxed_in": "r²SCAN", "before_relaxation": {"source": "a calculated one from the Open Quantum Materials Database", "space_group": "Cm", "cell": {"a": 10.327, "b": 4.18, "c": 6.558, "beta": 93.93}, "sites": [["Sc", "2a", 0, 0, 0], ["Sc", "2a", 0.1794, 0, 0.4987], ["Pt", "2a", 0.2732, 0, 0.0009], ["Pt", "2a", 0.9067, 0, 0.506], ["Ga", "2a", 0.4627, 0, 0.2931], ["Ge", "2a", 0.4599, 0, 0.7199], ["Ge", "2a", 0.719, 0, 0.2154], ["Ge", "2a", 0.7195, 0, 0.783]]}}, "values": {"formation_energy_eV_per_atom": -0.795, "energy_above_hull_meV_per_atom": 90, "cohesive_energy_eV_per_atom": 5.03, "band_gap_eV": 0.0, "states_at_fermi_level_per_eV_per_atom": 0.22, "unenhanced_sommerfeld_coefficient_mJ_per_K2_per_mol_of_atoms": 0.53, "density_g_per_cm3": 9.16, "volume_Å3_per_atom": 17.4, "magnetic_order": "none", "formation_energy_with_spin_orbit_eV_per_atom": -0.785, "band_gap_with_spin_orbit_eV": 0.0, "states_at_fermi_level_with_spin_orbit_per_eV_per_atom": 0.22, "dimensions_of_bonding": 3, "is_polar": true, "nearest_neighbours_Å": {"Pt–Ge": 2.52, "Ge–Ge": 2.54, "Pt–Ga": 2.6, "Sc–Pt": 2.75, "Sc–Ge": 2.79}, "neighbours": {"Sc1": "4 Pt (1 at 2.75, 1 at 3.18 and 2 at 3.23 Å), 6 Ge (3 at 2.79 to 2.80 and 3 at 3.30 to 3.44 Å), 2 Ga at 2.89 Å and 1 Sc at 3.67 Å [1 more Pt at 3.62 Å]", "Sc2": "7 Ge (4 at 2.79 to 2.80 and 3 at 3.14 to 3.48 Å), 5 Pt at 2.90 to 3.38 Å, 3 Ga (2 at 3.26 and 1 at 3.37 Å) and 1 Sc at 3.67 Å", "Pt1": "4 Ge (2 at 2.52 and 2 at 2.53 Å), 1 Ga at 2.64 Å and 5 Sc (1 at 2.75 and 4 at 3.23 to 3.38 Å)", "Pt2": "4 Ge (2 at 2.55, 1 at 2.58 and 1 at 2.59 Å), 2 Ga at 2.60 Å and 4 Sc (1 at 2.90, 2 at 3.11 and 1 at 3.18 Å)", "Ga": "3 Pt (2 at 2.60 and 1 at 2.64 Å), 2 Ge at 2.65 and 2.74 Å and 5 Sc (2 at 2.89, 2 at 3.26 and 1 at 3.37 Å) [2 more Ge at 3.29 Å]", "Ge1": "1 Ge at 2.54 Å, 2 Pt at 2.55 Å, 1 Ga at 2.65 Å and 5 Sc (2 at 2.80, 2 at 3.14 and 1 at 3.48 Å) [1 more Pt at 3.46 Å]", "Ge2": "3 Pt (2 at 2.52 and 1 at 2.59 Å), 1 Ga at 2.74 Å, 4 Sc (2 at 2.80 and 2 at 3.30 Å) and 1 Ge at 2.90 Å [2 more Ga at 3.29 Å]", "Ge3": "3 Pt (2 at 2.53 and 1 at 2.58 Å), 2 Ge at 2.54 and 2.90 Å and 3 Sc at 2.79 Å"}, "shortest_distances_of_other_pairs_Å": {"Pt–Pt": 3.99}, "lowest_mixture_of_other_formulas": [{"formula": "ScPtGe", "space_group": "Pnma", "share_of_atoms": 0.562, "formation_energy_eV_per_atom": -1.149, "structure_is_from": "the Materials Project"}, {"formula": "ScPtGa2", "space_group": "Cmcm", "share_of_atoms": 0.25, "formation_energy_eV_per_atom": -0.954, "structure_is_by_analogy": true}, {"formula": "Ge", "share_of_atoms": 0.188}], "energy_above_that_mixture_meV_per_atom": 90}, "notes_on_the_results": {"notes": ["DFT reaches this structure both by itself and after a learned potential has taken the relaxation's first steps. No distortion of lower symmetry was looked for, except any that an order of spins or orbitals brings, so the crystal may be unstable against one.", "The crystal's relaxation moved far from the starting structure.", "No lower state came from starting with parallel spins."]}, "run_times": {"relaxation_and_ground_state": ["The learned potential PET-MAD, first guess at the structure, which DFT may not use (8 atoms): 12 s on 4 vCPUs (AMD EPYC).", "Our DFT code, r²SCAN single point, 3 runs (8 atoms): from 16 s (72 k-points, spin-polarised) to 18 s (288 k-points, light settings) on 4 vCPUs (AMD EPYC), summing to 51 s.", "Our DFT code, r²SCAN single point, 3 runs (8 atoms): from 12 s (288 k-points, spin-polarised, light settings) to 18 s (672 k-points) on 16 vCPUs (AMD EPYC), summing to 43 s.", "Our DFT code, r²SCAN relaxation, 2 runs (8 atoms, 288 k-points): 9 s (2 steps) and 33 s (13 steps) on 16 vCPUs (AMD EPYC).", "Our DFT code, r²SCAN relaxation (8 atoms, 108 k-points, 8 steps): 29 s on 4 vCPUs (AMD EPYC).", "Our DFT code, r²SCAN single point with band energies (8 atoms, 300 k-points, bands at 451 k-points): 21 s on 16 vCPUs (AMD EPYC).", "Our DFT code, r²SCAN single point with density of states (8 atoms, 162 k-points, 1,296-point k-mesh for the density of states): 18 s on 16 vCPUs (AMD EPYC).", "Our DFT code, r²SCAN+SOC single point with density of states (8 atoms, 162 k-points, 1,296-point k-mesh for the density of states): 44 s on 16 vCPUs (AMD EPYC).", "Together these used 51 vCPU-minutes."]}}